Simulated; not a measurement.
{"material": "amorphous SiO₂/largely crystalline HfO₂ with an oxide layer of 75% Ti and 25% Sr", "family": "dipole layers between amorphous silica and largely crystalline hafnia", "design": {"dopant": "Ti", "codopant": "Sr", "share": 25}, "added_cations_1e14_per_cm2": {"Sr": 1.81, "Ti": 5.44}, "method": "Learned potentials made this structure. NEP89 quenched the two films, and PET-MAD relaxed them, and then, with every mass set to 25 u, melted the middle of the stack at 5000 K, held it at 3200 K for 4.5 ps, cooled it to 1400 K in 9 ps and then to 100 K, and relaxed it. r²SCAN at 500 eV (PAW, Γ point, dipole correction) then relaxed it for up to 12 steps, towards 0.12 eV/Å. Atoms tagged 0 stayed where the potentials put them, and those tagged 2 moved as one body. The undoped stacks' and crystalline oxides' values were calculated beforehand in the DFT code, with the same PAW files. A threshold shift is the vacuum step of a blank, which is the same stack with a layer of HfO₂, less this stack's.", "check_against_measurements": "This method missed its check: for six elements, differences between mean shifts were 0.32 V off, where 0.25 was allowed and predicting no change gives 0.44. That supports a large change's direction, and not its size. The other quantities are unchecked. Measured with Sr alone, in other stacks: the most negative of five caps of unknown dose (Kirsch et al., Applied Physics Letters, 2008), whose shifts were 0.25 to 0.6 V in size (Sivasubramani et al., VLSI Symposium 2007). Measured with Ti alone, in other stacks: about +0.25 V for 1 nm of its oxide (Maeng et al., Applied Physics Letters 96, 082905, 2010).", "limits": "There is no silicon channel, gate metal or fixed charge, and the layer was put at the interface by hand. The potentials have no explicit long-range electrostatics. PET-MAD's energies favour large dipoles more than r²SCAN's do, so it probably exaggerates differences between layers. The slab's free faces can set its gap. The melt's height is fixed by an assumed volume for each oxide, which the added thickness mostly repeats.", "note": "This is one small glass. Its step scatters from glass to glass by 0.6 to 1.2 V, depending on the layer, so only the mean of many is a prediction. A state's shares are as the DFT code divides it among the atoms, and another division would give other shares.", "zero_of_the_shifts": "The blank only adds HfO₂ to HfO₂, which should shift nothing, yet its vacuum step lies 0.26 ± 0.05 V from that of the stack with no layer, for an unknown cause. So the zero of these shifts is unsure by about that much, and those from the blank were mostly more negative than the measured ones.", "threshold_shift_of_all_cells_V": {"mean": -0.443, "standard_error": 0.079, "cells": 128, "mean_from_the_stack_with_no_layer": -0.178}, "r2SCAN": {"vacuum_step_hafnia_less_silica_eV": -1.319, "slab_gap_eV": 3.437, "highest_filled_state_shares": {"O": 0.93, "Si": 0.05, "Hf": 0.0, "Ti": 0.0, "Sr": 0.02}, "lowest_empty_state_shares": {"O": 0.21, "Si": 0.0, "Hf": 0.06, "Ti": 0.73, "Sr": 0.0}, "threshold_shift_V": 0.053, "largest_force_left_eV_per_angstrom": 0.076, "dopants": {"Sr": {"effective_coordination_number": 4.89, "oxygen_bond_angstrom": 2.589, "share_of_its_oxygens_on_Si": 0.55, "share_of_its_oxygens_on_Hf": 0.64}, "Ti": {"effective_coordination_number": 4.2, "oxygen_bond_angstrom": 1.848, "share_of_its_oxygens_on_Si": 0.38, "share_of_its_oxygens_on_Hf": 0.65}}, "Si_O_Si_bridges": 40, "oxygens_on_one_Si": 16, "O_O_bonds": 0}, "structure_from_the_learned_potentials": {"cell_angstrom": [10.5, 10.5, 29.0], "elements": "O O Si O O O O O O Si Si O Si Si Si O O O Si O O O Si O O O Si Si O O Si O O O Si O Si O O Si O O O O O Si O Si O Si Si O O Si Si Si O O O O O Si O O O O Si Si O O O O Hf O O Hf Hf O O Hf O O O Hf O O O O O O O O O Hf O O O Hf Hf O O Hf O Hf O O Hf O Hf O Hf O O O Hf O Hf Hf O O O O O Hf Hf O Hf Hf Hf Hf O O O O O O Hf O O O O Hf O O Ti O Ti O Sr O O O O O O Ti O O Ti O Ti O Ti O O Sr", "tags": "0111101110000010111110111110000101101110001000100110001101101110110101012112212111112221121122221122211112222121211112222211211211111122112222221111111111111111111111", "positions_angstrom": [[4.499, 5.243, 8.087], [1.913, 2.537, 9.805], [3.608, 4.2, 12.338], [8.754, 6.394, 13.993], [3.694, 8.686, 11.905], [5.368, 9.921, 7.917], [8.68, 6.267, 11.236], [9.445, 0.407, 10.479], [0.146, 6.479, 9.447], [0.792, 3.009, 8.738], [7.914, 2.068, 6.463], [8.447, 5.785, 8.597], [2.76, 0.124, 5.723], [0.438, 2.083, 5.953], [9.079, 6.736, 9.706], [2.792, 8.955, 5.31], [1.1, 6.795, 14.771], [8.853, 8.366, 9.666], [1.656, 5.263, 14.604], [8.378, 4.166, 15.333], [0.838, 8.791, 10.35], [0.823, 3.657, 5.568], [5.148, 7.987, 11.427], [6.298, 1.053, 9.908], [9.43, 8.835, 12.192], [8.117, 2.702, 11.487], [1.687, 2.021, 11.345], [3.788, 9.513, 8.111], [1.086, 4.467, 8.019], [6.609, 2.054, 5.458], [2.963, 7.455, 6.14], [5.136, 7.004, 10.123], [4.731, 3.863, 5.833], [4.009, 4.788, 10.854], [4.052, 5.877, 9.611], [4.02, 1.155, 5.305], [1.23, 7.171, 10.416], [9.994, 9.398, 15.439], [6.157, 9.216, 11.072], [8.201, 5.135, 7.14], [9.337, 1.757, 5.71], [6.716, 5.608, 6.571], [0.189, 2.254, 11.85], [8.079, 3.522, 7.167], [2.84, 0.066, 7.342], [6.01, 0.874, 8.333], [5.619, 7.252, 12.77], [5.057, 2.26, 5.991], [9.622, 5.495, 6.369], [9.394, 2.063, 10.842], [3.274, 10.102, 11.19], [3.342, 8.028, 7.618], [1.396, 0.926, 5.263], [5.08, 5.308, 6.558], [2.285, 8.833, 18.839], [9.765, 3.34, 15.345], [7.493, 1.018, 7.654], [4.442, 0.687, 11.581], [5.005, 3.658, 13.021], [1.676, 6.366, 6.157], [2.632, 6.658, 9.795], [6.031, 0.311, 11.317], [9.864, 2.911, 9.502], [4.261, 6.503, 5.76], [3.448, 9.728, 9.65], [10.265, 3.114, 16.926], [0.707, 5.04, 6.507], [9.779, 9.331, 10.655], [0.707, 1.94, 7.535], [2.732, 2.868, 12.188], [5.08, 1.998, 7.604], [1.942, 0.419, 11.52], [9.112, 4.66, 22.198], [5.56, 10.132, 20.0], [3.518, 1.088, 14.068], [3.86, 2.073, 23.304], [7.36, 2.074, 23.306], [4.202, 6.994, 17.813], [5.609, 6.022, 23.679], [7.858, 6.055, 16.127], [2.38, 7.495, 19.774], [1.162, 8.242, 17.822], [4.478, 1.748, 17.65], [3.797, 0.602, 15.962], [0.356, 8.796, 21.922], [9.113, 3.217, 23.728], [3.86, 8.795, 21.919], [3.75, 4.418, 18.13], [9.134, 4.928, 20.09], [3.864, 6.074, 21.72], [5.578, 2.177, 19.829], [9.248, 7.4, 19.646], [7.354, 8.794, 21.921], [9.105, 9.908, 22.205], [7.358, 6.075, 21.72], [9.106, 0.774, 23.678], [2.176, 5.002, 20.132], [0.415, 6.352, 19.667], [5.608, 9.912, 22.208], [7.365, 3.545, 21.912], [2.109, 3.215, 23.722], [0.24, 0.869, 19.61], [2.138, 9.924, 15.812], [0.586, 0.656, 15.943], [5.711, 4.846, 19.852], [0.36, 6.076, 21.719], [5.613, 4.662, 22.197], [5.609, 0.777, 23.684], [0.357, 7.319, 23.308], [9.036, 10.329, 20.083], [3.859, 7.32, 23.308], [1.912, 10.022, 19.953], [9.104, 8.463, 23.733], [9.661, 1.777, 14.884], [5.839, 3.502, 18.222], [7.049, 7.303, 17.766], [7.534, 6.388, 19.56], [0.358, 2.072, 23.302], [2.108, 6.02, 23.675], [3.862, 3.544, 21.91], [2.108, 0.773, 23.675], [0.356, 0.825, 21.719], [2.424, 4.842, 16.028], [7.315, 0.835, 19.482], [7.355, 7.319, 23.309], [7.543, 2.414, 18.13], [1.899, 3.496, 17.72], [2.108, 9.907, 22.203], [5.638, 8.643, 18.336], [3.922, 5.992, 19.638], [5.667, 7.437, 19.92], [2.114, 2.009, 16.362], [0.405, 4.869, 18.312], [10.49, 0.409, 17.743], [3.866, 0.825, 21.721], [2.108, 8.462, 23.731], [3.959, 1.022, 19.486], [9.521, 2.426, 19.666], [7.356, 0.825, 21.722], [0.36, 3.545, 21.908], [5.605, 8.466, 23.737], [2.112, 4.659, 22.197], [9.109, 6.022, 23.677], [5.611, 3.219, 23.723], [4.148, 5.662, 16.526], [5.066, 9.495, 15.533], [5.063, 1.789, 13.552], [3.64, 9.619, 18.259], [7.393, 4.584, 12.647], [9.583, 6.882, 16.617], [5.682, 1.682, 15.189], [2.092, 2.075, 19.207], [0.427, 4.18, 14.529], [6.73, 7.431, 15.216], [0.87, 6.705, 11.937], [0.386, 7.973, 16.07], [2.721, 5.11, 13.364], [7.754, 4.912, 18.024], [5.217, 7.928, 14.52], [4.01, 6.772, 15.106], [9.668, 7.075, 12.658], [6.56, 0.77, 12.776], [9.205, 3.754, 18.512], [6.954, 10.143, 17.899], [5.738, 4.823, 16.462], [7.575, 0.064, 15.45]]}, "structure_after_r2SCAN": {"cell_angstrom": [10.5, 10.5, 29.0], "elements": "O O Si O O O O O O Si Si O Si Si Si O O O Si O O O Si O O O Si Si O O Si O O O Si O Si O O Si O O O O O Si O Si O Si Si O O Si Si Si O O O O O Si O O O O Si Si O O O O Hf O O Hf Hf O O Hf O O O Hf O O O O O O O O O Hf O O O Hf Hf O O Hf O Hf O O Hf O Hf O Hf O O O Hf O Hf Hf O O O O O Hf Hf O Hf Hf Hf Hf O O O O O O Hf O O O O Hf O O Ti O Ti O Sr O O O O O O Ti O O Ti O Ti O Ti O O Sr", "tags": "0111101110000010111110111110000101101110001000100110001101101110110101012112212111112221121122221122211112222121211112222211211211111122112222221111111111111111111111", "positions_angstrom": [[4.499, 5.243, 8.087], [1.954, 2.502, 9.767], [3.916, 4.027, 12.229], [9.254, 6.157, 13.979], [3.903, 8.609, 11.874], [5.368, 9.921, 7.917], [8.82, 6.23, 11.219], [9.585, 0.372, 10.485], [0.222, 6.464, 9.404], [0.792, 3.009, 8.738], [7.914, 2.068, 6.463], [8.447, 5.785, 8.597], [2.76, 0.124, 5.723], [0.438, 2.083, 5.953], [9.154, 6.721, 9.677], [2.792, 8.955, 5.31], [1.764, 6.598, 14.827], [8.95, 8.349, 9.665], [2.252, 5.072, 14.597], [9.003, 3.87, 15.231], [0.943, 8.748, 10.316], [0.823, 3.657, 5.568], [5.338, 7.925, 11.352], [6.393, 1.077, 9.878], [9.578, 8.798, 12.196], [8.261, 2.592, 11.596], [1.84, 1.964, 11.312], [3.788, 9.513, 8.111], [1.086, 4.467, 8.019], [6.609, 2.054, 5.458], [2.963, 7.455, 6.14], [5.243, 6.921, 10.084], [4.731, 3.863, 5.833], [4.205, 4.645, 10.75], [4.147, 5.81, 9.603], [4.02, 1.155, 5.305], [1.336, 7.135, 10.358], [10.636, 9.173, 15.319], [6.299, 9.133, 10.849], [8.201, 5.135, 7.14], [9.337, 1.757, 5.71], [6.716, 5.608, 6.571], [0.354, 2.22, 11.845], [8.079, 3.522, 7.167], [2.84, 0.066, 7.342], [6.01, 0.874, 8.333], [5.982, 7.224, 12.644], [5.057, 2.26, 5.991], [9.622, 5.495, 6.369], [9.53, 2.011, 10.888], [3.439, 10.038, 11.208], [3.342, 8.028, 7.618], [1.396, 0.926, 5.263], [5.08, 5.308, 6.558], [3.055, 8.469, 18.727], [10.405, 3.08, 15.228], [7.493, 1.018, 7.654], [4.642, 0.589, 11.543], [5.322, 3.47, 12.867], [1.676, 6.366, 6.157], [2.733, 6.58, 9.796], [6.208, 0.198, 11.21], [9.895, 2.908, 9.546], [4.261, 6.503, 5.76], [3.475, 9.688, 9.653], [10.929, 2.794, 16.794], [0.707, 5.04, 6.507], [9.896, 9.294, 10.653], [0.707, 1.94, 7.535], [2.945, 2.758, 12.136], [5.08, 1.998, 7.604], [2.113, 0.366, 11.558], [9.905, 4.273, 22.04], [6.358, 9.776, 19.853], [3.998, 0.863, 14.037], [4.654, 1.686, 23.146], [8.154, 1.687, 23.148], [4.98, 6.66, 17.68], [6.403, 5.635, 23.521], [8.504, 5.77, 16.022], [3.2, 7.146, 19.673], [1.866, 7.857, 17.801], [5.224, 1.413, 17.548], [4.424, 0.335, 15.902], [1.15, 8.41, 21.764], [9.906, 2.831, 23.57], [4.653, 8.409, 21.762], [4.527, 4.082, 17.971], [9.884, 4.561, 19.94], [4.658, 5.687, 21.562], [6.362, 1.826, 19.688], [10.0, 7.041, 19.54], [8.148, 8.408, 21.763], [9.898, 9.522, 22.048], [8.152, 5.689, 21.562], [9.899, 0.387, 23.52], [2.953, 4.612, 19.933], [1.182, 6.049, 19.506], [6.401, 9.525, 22.051], [8.158, 3.159, 21.754], [2.903, 2.828, 23.564], [1.018, 0.535, 19.47], [2.785, 9.638, 15.775], [1.255, 0.406, 15.825], [6.48, 4.482, 19.707], [1.154, 5.69, 21.561], [6.406, 4.275, 22.039], [6.402, 0.39, 23.527], [1.15, 6.932, 23.151], [9.824, 9.963, 19.936], [4.652, 6.933, 23.15], [2.685, 9.666, 19.82], [9.898, 8.077, 23.575], [10.333, 1.526, 14.732], [6.577, 3.142, 18.067], [7.794, 6.976, 17.655], [8.291, 6.03, 19.434], [1.152, 1.686, 23.144], [2.902, 5.633, 23.517], [4.656, 3.157, 21.752], [2.902, 0.386, 23.518], [1.15, 0.438, 21.561], [3.111, 4.548, 15.934], [8.12, 0.48, 19.316], [8.148, 6.933, 23.152], [8.289, 2.067, 17.956], [2.647, 3.231, 17.685], [2.902, 9.52, 22.046], [6.4, 8.316, 18.221], [4.711, 5.642, 19.488], [6.433, 7.088, 19.802], [2.804, 1.73, 16.337], [1.124, 4.562, 18.163], [11.203, 0.08, 17.619], [4.66, 0.438, 21.563], [2.902, 8.076, 23.573], [4.732, 0.674, 19.375], [10.258, 2.056, 19.51], [8.149, 0.439, 21.564], [1.154, 3.158, 21.75], [6.399, 8.08, 23.58], [2.906, 4.272, 22.039], [9.902, 5.635, 23.519], [6.404, 2.833, 23.565], [4.861, 5.356, 16.371], [5.744, 9.286, 15.437], [5.486, 1.633, 13.478], [4.395, 9.264, 18.126], [7.658, 4.506, 12.698], [10.217, 6.629, 16.538], [6.214, 1.537, 15.071], [2.862, 1.73, 19.114], [1.042, 3.988, 14.479], [7.213, 7.035, 15.115], [1.038, 6.654, 11.89], [0.999, 7.757, 16.043], [3.185, 5.028, 13.263], [8.465, 4.567, 17.887], [5.759, 7.708, 14.465], [4.554, 6.53, 15.022], [9.872, 7.012, 12.585], [6.848, 0.525, 12.65], [9.917, 3.404, 18.365], [7.715, 9.816, 17.735], [6.452, 4.512, 16.288], [8.202, -0.023, 15.247]]}, "run_times": ["melt and quench of 2 cells with the learned potential PET-MAD, 64 runs (166 atoms): 2,059 to 6,243 s each on 4 vCPUs (AMD EPYC, Intel Xeon).", "r²SCAN relaxation, 128 runs (166 atoms): 95 to 902 s each on 16 vCPUs (AMD EPYC, Intel Xeon).", "HSE06 single point, 4 runs (166 atoms): 474 to 616 s each on 16 vCPUs (AMD EPYC)."]}